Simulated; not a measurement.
{"formula": "LaGaN", "space_group": "Cmcm", "property": "electric field gradients and quadrupole couplings", "method": {"name": "r²SCAN", "program": "dft", "known_error": "In our tests on 74 crystals, 83 quadrupole couplings of various elements lay typically 10% from the measured ones, and within 25% four times in five, though small ones can be far off."}, "notes": ["The gradients are for atoms at rest. Vzz is the tensor's principal value of largest size. A coupling is the size of eQVzz/h, for the isotope's tabulated quadrupole moment Q (Stone, IAEA, INDC(NDS)-0833, 2021)."], "caution": "Some of these results are doubtful; see the notes after them.", "values": {"sites": {"La": {"Vzz_1e21_V_per_m2": 7.08, "asymmetry": 0.07, "isotope": "139La", "quadrupole_coupling_size_MHz": 35.3, "highest_NQR_line_MHz": 7.56}, "Ga": {"Vzz_1e21_V_per_m2": 10.4, "asymmetry": 0.14, "Vzz_axis": "along a", "isotope": "69Ga", "quadrupole_coupling_size_MHz": 43.0, "highest_NQR_line_MHz": 21.6}, "N": {"Vzz_1e21_V_per_m2": 2.1, "asymmetry": 0.16, "isotope": "14N", "quadrupole_coupling_size_MHz": 1.04, "highest_NQR_line_MHz": 0.82}}}, "structure": {"cell": {"a": 3.723, "b": 14.43, "c": 4.079}, "sites": [["La", "4c", 0, 0.1606, 0.25], ["Ga", "4c", 0, 0.4587, 0.25], ["N", "4c", 0, 0.326, 0.25]], "relaxed_in": "r²SCAN", "starting_structure": "a calculated one from the Alexandria database"}, "ground_state": {"method": "r²SCAN", "program": "dft", "energy_above_hull_meV_per_atom": 76, "magnetic_order": "none"}, "notes_on_the_results": {"notes": ["By Löwdin's projections, Ga's p orbital along the axis of Vzz holds 0.69 electrons, and the two across it 0.72 each on average. These counts move charge from anions to cations, so they compare only between sites with like neighbours, and to about 0.03 electron. In our tests an imbalance of under 0.2 electron followed the gradient poorly.", "At La and N, a coarser mesh of k-points may change the gradient by up to a quarter, or by 0.04 × 10²¹ V/m² where it is small.", "The remaining notes are on the crystal's structure and ground state.", "The crystal's relaxation began in space group P2_1/m with 6 atoms in the primitive cell, and ended within 0.03 Å of the higher symmetry of space group Cmcm.", "The crystal lies 76 meV per atom above another structure of this formula, one built by analogy with a form of AcGaN, in space group R-3m."]}, "run_times": {"this_property": ["r²SCAN single point with electric field gradients, 2 runs (6 atoms): 13 s (1,764 k-points) and 25 s (3,564 k-points) on 16 vCPUs (AMD EPYC).", "r²SCAN single point (6 atoms, 780 k-points): 30 s on 4 vCPUs (AMD EPYC).", "Together these used 12 vCPU-minutes."]}}